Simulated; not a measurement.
{"formula": "(NH4)2MnCl4·2H2O", "space_group": "I-42m", "property": "band gap", "method": {"name": "HSE06, without phonons or spin–orbit coupling", "program": "dft"}, "notes": ["Whether the gap is direct is judged in the zone of the magnetic cell, which is twice as large as the crystal's primitive cell and folds its bands.", "Excitations within a partly filled d shell can absorb light far below this gap.", "The remaining notes are on the crystal's structure and ground state.", "r²SCAN+U+rVV10 can choose the wrong magnetic order, or give one to a crystal that really has none."], "structure": {"cell": {"a": 7.388, "c": 8.132}, "sites": [["N", "4d", 0, 0.5, 0.25], ["H", "8i", 0.0747, 0.0747, 0.3369], ["H", "16j", 0.0747, 0.4142, 0.8234], ["Mn", "2a", 0, 0, 0], ["O", "4e", 0, 0, 0.2655], ["Cl", "8i", 0.2436, 0.2436, 0.9949]], "relaxed_in": "r²SCAN+U+rVV10 (U = 1.7 eV on Mn)", "starting_structure": "a calculated one from the Materials Project"}, "values": {"band_gap_eV": 5.21, "gap_type": "direct", "least_direct_gap_eV": 5.21, "sizes_of_the_largest_moments_within_atomic_spheres_μB": {"Mn": 4.25}}, "ground_state": {"method": "r²SCAN+U+rVV10", "program": "dft", "energy_above_hull_meV_per_atom": 0, "band_gap_eV": 4.39, "magnetic_order": "antiferromagnetic"}, "notes_on_the_results": {"on_the_method": {"known_error": "We have no test on such salts of divalent manganese, and in our tests on ten ionic halides without moments, to which it gave 4 to 6 eV, HSE06 was 1.1 to 2.6 eV narrower than the measured band gap."}}, "run_times": {"this_property": ["HSE06 single point with band energies (42 atoms, 3×3×3 k-mesh, bands at 5 k-points, spin-polarised): 65 s on 16 vCPUs (Intel Xeon)."]}}